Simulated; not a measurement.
{"formula": "Rh6In2Sn3B2", "space_group": "P-62m", "property": "Mössbauer parameters", "of": {"nucleus": "119Sn"}, "method": {"name": "r²SCAN", "program": "dft", "known_error": "In our tests its isomer shifts missed 27 measured ones by 0.12 mm/s on average, and its splittings were typically a quarter off, and too large for tin(II)."}, "notes": ["The parameters are for atoms at rest. Velocities are for the γ ray of 23.87 keV. The splitting has the sign of eQVzz, for the excited level's tabulated quadrupole moment Q of −132 mb (Stone, IAEA, INDC(NDS)-0833, 2021).", "The isomer shift is against CaSnO₃ or SnO₂, from the density at the nucleus by a straight line that is fitted to the measured shifts of 27 sites. How well it ranks similar crystals hasn't been tested.", "Spin–orbit coupling is left out, which can move the gradients at and beside In and Sn. In our tests it moved some heavy elements' by next to nothing, and Bi's in Bi₂Se₃ by over half.", "Where the asymmetry is near 1, the signs and Vzz's axis say little."], "structure": {"cell": {"a": 6.601, "c": 5.593}, "sites": [["Rh", "6i", 0.2507, 0, 0.2483], ["In", "2c", "1/3", "2/3", 0], ["Sn", "3g", 0.5959, 0, 0.5], ["B", "1a", 0, 0, 0], ["B", "1b", 0, 0, 0.5]], "relaxed_in": "r²SCAN", "starting_structure": "a calculated one, made by putting other elements into a structure from the Materials Project or the Crystallography Open Database and relaxing it with the learned potential PET-OMat"}, "values": {"sites": {"Sn": {"isomer_shift_mm_per_s": 1.72, "quadrupole_splitting_mm_per_s": 1.45, "Vzz_1e21_V_per_m2": -15.8, "asymmetry": 0.83, "Vzz_axis": "at right angles to c (towards a neighbouring B)"}}}, "ground_state": {"method": "r²SCAN", "program": "dft", "energy_above_hull_meV_per_atom": 13, "magnetic_order": "none"}, "notes_on_the_results": {"notes": ["By Löwdin's projections, Sn's valence shell holds 1.33 s and 2.44 p electrons, of which the p orbital along the axis of Vzz holds 0.90 electrons, and the two across it 0.77 each on average. These counts move charge from anions to cations, so they compare only between sites with like neighbours, and to about 0.03 electron. In our tests an imbalance of under 0.2 electron followed the gradient poorly. In a few test crystals an s electron was worth about +3.6 mm/s of shift, and a p electron −0.4."]}, "run_times": {"this_property": ["r²SCAN single point with electric field gradients (13 atoms, 1,200 k-points): 19 s on 16 vCPUs (AMD EPYC).", "r²SCAN single point with electric field gradients (13 atoms, 576 k-points): 29 s on 4 vCPUs (AMD EPYC).", "r²SCAN single point (13 atoms, 576 k-points): 41 s on 4 vCPUs (AMD EPYC).", "Together these used 9.7 vCPU-minutes."]}}